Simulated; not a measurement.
{"formula": "Ba2CuHfSe5", "space_group": "Cmc2_1", "property": "plasma frequency and Fermi velocity", "method": {"name": "r²SCAN+rVV10", "program": "The DFT code and BoltzTraP2 26.3.1", "known_error": "In our tests on 28 metals, its plasma frequencies missed the measured ones by 13% in the median and were mostly too high, most of all in the magnets Fe and FeSn, at 1.7 and 2.6 times the measured."}, "notes": ["BoltzTraP2 interpolated the bands from 564 irreducible k-points. The sums over the Fermi surface are at 300 K, without spin–orbit coupling. The plasma frequency is Drude's, unscreened. All electrons are taken to have one mean free path λ, which isn't calculated. Correlations that make electrons heavier are left out."], "values": {"plasma_frequency_eV": 1.52, "rms_fermi_velocity_1e5_m_per_s": 2.35, "resistivity_times_mean_free_path_1e-16_ohm_m2": 52.4, "lowest_plasma_frequency_eV": 0.59, "highest_plasma_frequency_eV": 2.22, "resistivity_times_mean_free_path_along_best_axis_1e-16_ohm_m2": 26.1, "resistivity_times_mean_free_path_along_worst_axis_1e-16_ohm_m2": 290}, "structure": {"cell": {"a": 4.067, "b": 18.42, "c": 12.963}, "sites": [["Ba", "4a", 0, 0.1212, 0], ["Ba", "4a", 0, 0.1236, 0.3668], ["Cu", "4a", 0, 0.4373, 0.2625], ["Hf", "4a", 0, 0.1962, 0.6768], ["Se", "4a", 0, 0.0483, 0.6671], ["Se", "4a", 0, 0.3005, 0.0391], ["Se", "4a", 0, 0.3047, 0.3182], ["Se", "4a", 0, 0.3385, 0.6822], ["Se", "4a", 0, 0.4989, 0.422]], "relaxed_in": "r²SCAN+rVV10", "starting_structure": "a calculated one from the Alexandria database"}, "ground_state": {"method": "r²SCAN+rVV10", "program": "dft", "energy_above_hull_meV_per_atom": 60, "magnetic_order": "none"}, "notes_on_the_results": {"notes": ["The plasma frequency is 2.22 eV along a, 1.29 along c and 0.59 along b, with a root mean square of 1.52. On their own k-mesh, these sums have 0.43 states per eV and atom at the Fermi level.", "The resistivity times λ is 26.1 × 10⁻¹⁶ Ω m² along a, 64.5 along c and 290 along b, with a harmonic mean of 52.4."]}, "run_times": {"this_property": ["r²SCAN+rVV10 single point with band energies, 7 runs (18 atoms, 120 k-points): from 53 s (bands at 102 k-points) to 3.5 min (bands at 320 k-points) on 16 vCPUs, summing to 15 min.", "BoltzTraP2, band interpolation and Boltzmann transport, 4 runs (18 atoms, 6 bands): from 2 s (44 irreducible k-points) to 3 s (564 irreducible k-points) on 4 vCPUs (Intel Xeon), summing to 11 s.", "Together these used 4.0 vCPU-hours."]}}